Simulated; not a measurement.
{"formula": "K2AgGeBr6", "space_group": "P2_1/c", "property": "orbital make-up of the electronic states", "method": {"name": "r²SCAN+rVV10, with Löwdin's projections of the states", "program": "our DFT code", "known_error": "In our tests on 61 crystals, our DFT code and VASP agreed within 0.05 eV on a centre and 1 point on a share nine times in ten, but another choice of orbitals often changes a share by 10 to 60% of itself, and typically moves a centre by 0.1 eV, or by 0.3 for an early metal's d and 0.7 for a metal's p."}, "notes": ["Our DFT code projects the states on free atoms' orbitals, made orthogonal by Löwdin's method, and our own script averages over energy, so counts and shares are approximate.", "A shell's centre is the mean energy of the middle 80% of its filled states, over all its element's atoms, and its marks are the means around their 10% and 90% points. Its count includes its share of the bonds, so a formally empty shell has one too.", "Energies are from the Fermi level, and states are counted down to −12 eV, or −17 for K 3p, Ge 4s, Ge 4p and Br 4p. A shell may have gaps between its marks, so its centre is a mean and needn't be a level. Weight in a distant band can pull a mark far out, and the centre too.", "Densities of states are of both spins, and are converged to about 5%, except beside narrow peaks and in dips. Those at the Fermi level are averaged over about 0.1 eV, so beside a steep edge they take in its tail.", "The empty d shell of K isn't projected on, though those of Ca, Sr and Ba are. So the other atoms' figures take in part of that weight, and can read up to about a fifth higher than they would beside one of those three.", "The rest of the states lies in shells that aren't named, such as most elements' outer s, or in no orbital, as between the atoms. Most metals' empty p shells aren't projected on, so their neighbours' counts and shares take in part of that weight.", "These states are calculated without spin–orbit coupling, which would split Br 4p."], "caution": "The crystal's structure or ground state is in some doubt; see the notes after the results.", "values": {"filled_shells": {"K 3p": {"electrons_per_atom": 6.0, "centre_eV": -13.23, "lower_mark_eV": -13.3, "upper_mark_eV": -13.2}, "Ag 4d": {"electrons_per_atom": 9.8, "centre_eV": -3.4, "lower_mark_eV": -4.5, "upper_mark_eV": -1.6}, "Ge 4s": {"electrons_per_atom": 1.7, "centre_eV": -7.3, "lower_mark_eV": -11.8, "upper_mark_eV": -0.7}, "Ge 4p": {"electrons_per_atom": 1.8, "centre_eV": null, "lower_mark_eV": null, "upper_mark_eV": -2.3}, "Br 4p": {"electrons_per_atom": 5.5, "centre_eV": -2.63, "lower_mark_eV": -4.6, "upper_mark_eV": -1.4}}, "states_at_the_fermi_level_per_eV_per_atom": 0.18, "mean_states_per_eV_per_atom_in_ranges_from_the_fermi_level": {"−1.5 to 0 eV": 0.33, "−0.3 to 0 eV": 0.17, "0 to 0.3 eV": 0.19, "0 to 1.5 eV": 0.067}, "shares_at_the_fermi_level_percent": {"Br 4p": 61, "Ge 4s": 24, "Ag 4d": 8, "Ge 4p": 2, "the rest": 5}, "states_at_the_fermi_level_per_eV_per_atom_of_its_element": {"Ag 4d": 0.14, "Ge 4s": 0.43, "Ge 4p": 0.032, "Br 4p": 0.18}}, "structure": {"cell": {"a": 7.341, "b": 7.602, "c": 12.816, "beta": 124.69}, "sites": [["K", "4e", 0.2283, 0.0674, 0.75], ["Ag", "2a", 0, 0, 0], ["Ge", "2d", 0.5, 0, 0.5], ["Br", "4e", 0.1698, 0.1976, 0.4625], ["Br", "4e", 0.2704, 0.7099, 0.4658], ["Br", "4e", 0.3275, 0.0053, 0.2547]], "relaxed_in": "r²SCAN+rVV10", "starting_structure": "a calculated one from the Open Quantum Materials Database"}, "ground_state": {"method": "r²SCAN+rVV10", "program": "our DFT code", "energy_above_hull_meV_per_atom": 29, "magnetic_order": "none"}, "notes_on_the_results": {"notes": ["Part of Ge 4p lies far down, among the s bands, which pull its lower mark down to −15.0 eV, and can pull its centre too, which comes out at −5.93 eV, so neither is given as a value.", "Within 1.5 eV of the Fermi level the density of states, per eV and atom and averaged over about 0.1 eV, is highest (0.94) at −1.40 eV. Within 1.5 eV of the Fermi level it is lowest (0.000) at the upper end of that range.", "The remaining notes are on the crystal's structure and ground state.", "In our runs, under 1% of the halogen-rich crystals that began from a measured structure were metals without moments. So the real crystal may distort, split its valences or take moments, and have a gap, though HSE06 seldom opened one in such a metal's own structure."]}, "run_times": {"this_property": ["Our DFT code, r²SCAN+rVV10 single point with density of states (20 atoms, 100 k-points, 567-point k-mesh for the density of states): 2.1 min on 16 vCPUs (Intel Xeon)."]}}